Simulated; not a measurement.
{"formula": "Ca3Pd2In3Ge", "space_group": "P-62m", "property": "electric field gradients and quadrupole couplings", "method": {"name": "r²SCAN", "program": "our DFT code", "known_error": "In our tests on 74 crystals, 83 quadrupole couplings of various elements lay typically 10% from the measured ones, and within 25% four times in five, though small ones can be far off."}, "notes": ["The gradients are for atoms at rest. Vzz is the tensor's principal value of largest size. A coupling is the size of eQVzz/h, for the isotope's tabulated quadrupole moment Q (Stone, IAEA, INDC(NDS)-0833, 2021).", "Spin–orbit coupling is left out, which can move the gradients at and beside In. In our tests it moved some heavy elements' by next to nothing, and Bi's in Bi₂Se₃ by over half.", "The gradient at Pd is what is left of large parts that cancel. In our repeats of gradients over 0.3 × 10²¹ V/m² that passed our other checks, our DFT code's and VASP's sizes differed by over a quarter at 3 of 36 sites of Pd and 12 of 55 of Pt."], "caution": "Some of these results are doubtful; see the notes after them.", "values": {"sites": {"Ca": {"Vzz_1e21_V_per_m2": 1.09, "asymmetry": 0.98, "isotope": "43Ca", "quadrupole_coupling_size_MHz": 1.08, "highest_NQR_line_MHz": 0.208}, "Pd": {"Vzz_1e21_V_per_m2": 11.9, "asymmetry": 0.0, "isotope": "105Pd", "quadrupole_coupling_size_MHz": 191, "highest_NQR_line_MHz": 57.2}, "In": {"Vzz_1e21_V_per_m2": -11.0, "asymmetry": 0.63, "Vzz_axis": "at right angles to c", "isotope": "115In", "quadrupole_coupling_size_MHz": 206, "highest_NQR_line_MHz": 33.2}, "Ge": {"Vzz_1e21_V_per_m2": 1.82, "asymmetry": 0.0, "isotope": "73Ge", "quadrupole_coupling_size_MHz": 8.64, "highest_NQR_line_MHz": 1.44}}}, "structure": {"cell": {"a": 7.649, "c": 4.101}, "sites": [["Ca", "3f", 0.4036, 0, 0], ["Pd", "2d", "1/3", "2/3", 0.5], ["In", "3g", 0.7333, 0, 0.5], ["Ge", "1a", 0, 0, 0]], "relaxed_in": "r²SCAN", "starting_structure": "a calculated one from the Open Quantum Materials Database"}, "ground_state": {"method": "r²SCAN", "program": "our DFT code", "energy_above_hull_meV_per_atom": 89, "magnetic_order": "none"}, "notes_on_the_results": {"notes": ["By Löwdin's projections, In's p orbital along the axis of Vzz holds 0.87 electrons, and the two across it 0.64 each on average. These counts move charge from anions to cations, so they compare only between sites with like neighbours, and to about 0.03 electron. In our tests such counts followed large changes of a gradient, but not always those of about 10%.", "At Ca, Pd and Ge, a coarser mesh of k-points may change the gradient by up to a quarter, or by 0.04 × 10²¹ V/m² where it is small.", "Where the asymmetry is near 1, Vzz's sign and axis say little."]}, "run_times": {"this_property": ["Our DFT code, r²SCAN single point with electric field gradients (9 atoms, 2,420 k-points): 19 s on 16 vCPUs (Intel Xeon).", "Our DFT code, r²SCAN single point with electric field gradients (9 atoms, 1,296 k-points): 29 s on 4 vCPUs (AMD EPYC).", "Our DFT code, r²SCAN single point (9 atoms, 588 k-points): 27 s on 4 vCPUs (AMD EPYC).", "Together these used 8.8 vCPU-minutes."]}}